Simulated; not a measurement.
{"formula": "BaSrAmHfO6", "space_group": "P-1", "property": "Bader charges", "method": {"name": "r²SCAN, with Bader's analysis of the density", "program": "our DFT code", "known_error": "In our tests on over 100 crystals, our DFT code's and VASP's mean charges of an element differed by 0.01 e in the median, and by about 0.3 e at most, in perchlorates, where our DFT code's match a calculation with all the electrons."}, "notes": ["Sites are numbered by element in the order of the structure's list, and are given only where an element's atoms differ by 0.05 e or more.", "A Bader charge is not an oxidation state: in a salt it's usually smaller, and in an alloy it also counts how the atoms share the space.", "Our own script averages the atoms' charges, and gives any maximum of the density on a bond between two like atoms of a non-metal or metalloid to those atoms.", "The values leave out spin–orbit coupling.", "The remaining notes are on the crystal's structure and ground state.", "Nearly all the compounds of Am from which the hull is built are copies of like elements' compounds, so a missing competing phase is likelier than usual.", "A partly filled 5f shell has several states in r²SCAN, and a calculation can end in one that is up to 0.1 eV per atom above the lowest, with another gap and another ranking of the magnetic orders. In our tests against measurement, r²SCAN bound trivalent americium too weakly, by about 0.8 eV for each Am atom, and tetravalent by 0.4. So it can make americium divalent where it really isn't.", "r²SCAN puts the filled 5f levels of americium too high and the empty ones too low, so the real gap may be much wider than r²SCAN's, as it was by 1.5 to 2 eV in our tests of three dioxides.", "r²SCAN can choose the wrong magnetic order, or give one to a crystal that really has none."], "caution": "The crystal's structure or ground state is in some doubt; see the notes after the results.", "values": {"mean_charges_e": {"Ba": 1.56, "Sr": 1.63, "Am": 2.31, "Hf": 2.68, "O": -1.36}, "charges_of_unlike_sites_e": {"O1": -1.36, "O2": -1.35, "O3": -1.34, "O4": -1.36, "O5": -1.39, "O6": -1.38}, "mean_basin_volumes_Å3": {"Ba": 22.5, "Sr": 17.4, "Am": 15.4, "Hf": 9.9, "O": 14.4}}, "structure": {"cell": {"a": 5.981, "b": 5.982, "c": 8.48, "alpha": 90.41, "beta": 90.21, "gamma": 90.4}, "sites": [["Ba", "2i", 0.0052, 0.5156, 0.7505], ["Sr", "2i", 0.4969, 0.0258, 0.7518], ["Am", "1a", 0, 0, 0], ["Am", "1h", 0.5, 0.5, 0.5], ["Hf", "1b", 0, 0, 0.5], ["Hf", "1e", 0.5, 0.5, 0], ["O", "2i", 0.0713, 0.9927, 0.2572], ["O", "2i", 0.2211, 0.2662, 0.5278], ["O", "2i", 0.2224, 0.2868, 0.9771], ["O", "2i", 0.2701, 0.7845, 0.5414], ["O", "2i", 0.3006, 0.7772, 0.9514], ["O", "2i", 0.44, 0.5466, 0.2394]], "relaxed_in": "r²SCAN", "starting_structure": "a guess, made by putting other elements into another crystal's structure, with its cell estimated from like compounds, by learned potentials and a fit to DFT's volumes"}, "ground_state": {"method": "r²SCAN", "program": "our DFT code", "energy_above_hull_meV_per_atom": 46, "magnetic_order": "ferromagnetic", "kind_of_order_is_decided_in_this_method": false}, "notes_on_the_results": {"notes": ["The remaining notes are on the crystal's structure and ground state.", "The ground state's moments on americium are the spins alone, without the orbital moments that spin–orbit coupling brings. The real moments on americium, and their order, may be quite different, or they may vanish.", "The magnetic order is undecided, since the lowest states are too close to rank with confidence.", "The gap depends on the order: in r²SCAN and on the same k-points, another state, with opposed spins and no net moment, has a gap that is 0.38 eV wider."]}, "run_times": {"this_property": ["Our DFT code, r²SCAN single point with Bader charges (20 atoms, 160 k-points, spin-polarised): 2.0 min on 16 vCPUs (Intel Xeon)."]}}